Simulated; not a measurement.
{"formula": "NaMg2V3O10", "space_group": "P-1", "property": "dielectric response", "method": {"name": "r²SCAN perturbation theory, at 0 K", "program": "dft", "known_error": "In our tests against measurements, in r²SCAN, electronic permittivities under 5, in transition metals' compounds, were typically 10% off (4 crystals), and static ones under 20 were 4% off (85, mostly measured at room temperature)."}, "notes": ["The indices and the reflectance, at normal incidence, hold well below the gap and above the vibrations, and the polarisability is by Clausius and Mossotti's relation. A single permittivity is a mean over directions, and the single index and the reflectance follow from the mean electronic permittivity. The principal indices are listed lowest first, and the birefringence is their spread.", "Tensors have x along a and y in the plane of a and b, and a Born tensor is that of the atom at its site's listed position, with a row for each direction of the field. An element's sites are numbered in the structure's order.", "The listed frequencies are harmonic, at Γ and transverse, with each degenerate set given once. Stability away from Γ wasn't calculated.", "The remaining notes are on the crystal's structure and ground state.", "In a chromate or an alkali metal's vanadate, the gap in r²SCAN can be too wide, as four were by 15 to 23% in our tests."], "values": {"static_permittivity": 8.46, "electronic_permittivity": 3.47, "ionic_permittivity": 4.98, "refractive_index": 1.86, "principal_refractive_indices": [1.799, 1.861, 1.929], "birefringence": 0.13, "reflectance_below_the_gap": 0.091, "electronic_polarisability_Å3_per_formula_unit": 21.6, "static_permittivity_tensor": [[7.53, -0.68, -0.12], [-0.68, 8.41, -0.45], [-0.12, -0.45, 9.43]], "electronic_permittivity_tensor": [[3.3, -0.08, -0.15], [-0.08, 3.49, 0.07], [-0.15, 0.07, 3.62]], "born_charges_e": [{"site": "Na", "mean": 1.17, "tensor": [[1.32, -0.06, 0.01], [-0.02, 1.27, -0.07], [0.13, -0.1, 0.93]]}, {"site": "Mg1", "mean": 2.59, "tensor": [[2.64, -0.06, -0.02], [-0.19, 2.74, -0.62], [0.17, -0.23, 2.4]]}, {"site": "Mg2", "mean": 2.62, "tensor": [[2.66, -0.13, 0.39], [-0.09, 2.66, 0.01], [-0.04, -0.14, 2.55]]}, {"site": "V1", "mean": 3.77, "tensor": [[3.58, 0, -0.81], [0.22, 3.61, 0.05], [-0.33, -0.1, 4.13]]}, {"site": "V2", "mean": 3.7, "tensor": [[2.97, -0.43, -0.32], [-0.13, 3.6, 0.19], [-0.35, 0.65, 4.52]]}, {"site": "V3", "mean": 3.7, "tensor": [[3.11, 0.03, -0.25], [-0.43, 3.92, 0.71], [-0.6, 0.14, 4.06]]}, {"site": "O1", "mean": -1.56, "tensor": [[-2.79, -0.8, -0.12], [-0.91, -0.99, -0.1], [0.01, -0.01, -0.91]]}, {"site": "O2", "mean": -1.48, "tensor": [[-2.36, 0.52, -0.46], [0.48, -1.07, 0.23], [-0.71, 0.19, -1.0]]}, {"site": "O3", "mean": -1.5, "tensor": [[-0.81, 0.04, 0.02], [-0.15, -2.28, 0.97], [0.09, 0.77, -1.41]]}, {"site": "O4", "mean": -1.72, "tensor": [[-1.87, 0.98, -0.15], [1.24, -2.2, 0.32], [-0.17, 0.21, -1.09]]}, {"site": "O5", "mean": -1.8, "tensor": [[-1.09, -0.49, 0.42], [-0.5, -2.72, 0.62], [0.41, 0.67, -1.59]]}, {"site": "O6", "mean": -1.91, "tensor": [[-1.14, -0.37, 0.18], [-0.18, -2.59, 1.05], [0.18, 1.17, -2.01]]}, {"site": "O7", "mean": -1.83, "tensor": [[-1.96, 1.22, 0.42], [1.11, -2.11, -0.58], [0.68, -0.53, -1.42]]}, {"site": "O8", "mean": -1.62, "tensor": [[-1.9, -0.49, -0.76], [-0.58, -1.17, -0.61], [-0.66, -0.34, -1.79]]}, {"site": "O9", "mean": -2.15, "tensor": [[-1.59, 0.08, 0.99], [0.15, -0.85, -0.59], [0.94, -0.67, -4.03]]}, {"site": "O10", "mean": -2.0, "tensor": [[-0.8, -0.03, 0.45], [0, -1.83, -1.59], [0.25, -1.68, -3.36]]}], "infrared_active_frequencies_cm-1": [95, 98, 117, 125, 145, 164, 172, 180, 182, 193, 201, 209, 217, 230, 258, 277, 283, 297, 310, 313, 316, 324, 329, 344, 350, 361, 365, 387, 391, 402, 419, 440, 455, 566, 587, 687, 783, 831, 851, 878, 896, 915, 952, 967, 983], "permittivity_that_each_adds": [0.37, 0.14, 0.06, 0.12, 0.02, 0.0, 0.02, 0.01, 0.05, 0.35, 0.3, 0.07, 0.03, 0.08, 0.04, 0.09, 0.22, 0.24, 0.32, 0.11, 0.02, 0.13, 0.08, 0.11, 0.1, 0.16, 0.04, 0.02, 0.05, 0.02, 0.09, 0.22, 0.01, 0.07, 0.03, 0.53, 0.05, 0.33, 0.04, 0.14, 0.0, 0.03, 0.01, 0.02, 0.06], "other_optical_frequencies_cm-1": [84, 101, 113, 115, 122, 125, 139, 148, 153, 163, 182, 184, 194, 196, 220, 221, 238, 247, 272, 286, 293, 305, 316, 327, 335, 350, 364, 371, 376, 387, 390, 400, 411, 412, 427, 431, 569, 588, 710, 789, 832, 868, 889, 903, 911, 928, 974, 985], "highest_polar_longitudinal_frequency_cm-1": 1033}, "structure": {"cell": {"a": 6.735, "b": 6.76, "c": 9.597, "alpha": 104.83, "beta": 100.33, "gamma": 101.78}, "sites": [["Na", "2i", 0.1447, 0.0206, 0.3678], ["Mg", "2i", 0.2559, 0.4302, 0.7049], ["Mg", "2i", 0.2915, 0.8159, 0.9819], ["V", "2i", 0.2685, 0.3375, 0.0455], ["V", "2i", 0.2729, 0.5727, 0.3861], ["V", "2i", 0.3866, 0.9508, 0.6906], ["O", "2i", 0.0224, 0.2406, 0.0411], ["O", "2i", 0.0582, 0.6345, 0.322], ["O", "2i", 0.2231, 0.3963, 0.4764], ["O", "2i", 0.2267, 0.105, 0.6531], ["O", "2i", 0.2734, 0.7568, 0.7558], ["O", "2i", 0.2871, 0.4964, 0.9333], ["O", "2i", 0.371, 0.1318, 0.9871], ["O", "2i", 0.372, 0.9117, 0.2094], ["O", "2i", 0.4038, 0.481, 0.2429], ["O", "2i", 0.4339, 0.8068, 0.5189]], "relaxed_in": "r²SCAN", "starting_structure": "a measured one from the Crystallography Open Database"}, "ground_state": {"method": "r²SCAN", "program": "dft", "energy_above_hull_meV_per_atom": 0, "magnetic_order": "none"}, "notes_on_the_results": {"notes": ["Of the 4.98 that the ions add to the mean permittivity, 0.53 comes from the vibration at 687 cm⁻¹ (kinetic energy 75% O and 25% V). The lowest vibration that adds 0.1 or more is at 95 cm⁻¹ (72% Na, 15% O and 10% V), and adds 0.37. The polar vibrations' mean frequency, weighted by what each adds and taken over inverse squares, is 210 cm⁻¹.", "The lowest optical vibration's kinetic energy is 55% Na, 26% O and 17% V, and the highest one's 80% O and 20% V.", "The structure's symmetry forbids piezoelectricity."]}, "run_times": {"this_property": ["r²SCAN DFPT Γ-point phonons, permittivity and Born charges with their ground state (32 atoms, 30 k-points, further k-points of its own for the field's response): 62 s on 16 vCPUs (AMD EPYC)."]}}